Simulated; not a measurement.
{"formula": "CsIn2CrF6", "space_group": "Pnnm", "property": "magnetic ordering temperature, exchange couplings and magnons", "method": {"name": "r²SCAN+U (U = 1 eV on Cr) fit to collinear orders' energies, with a classical Monte Carlo", "program": "The DFT code and UppASD 6.0.2", "known_error": "On oxides and fluorides with a U it was mostly too low, and came within a quarter of the measured ordering temperature for 7 of 9 in our first test but only 1 of 11 in a second, where it gave 0.1 to 2 times the measured one, and it was far too high for a ferromagnetic iodide."}, "notes": ["These values belong to the calculated collinear order, which may well not be the real one, and another order would have others.", "The couplings are from the energies of collinear orders, with the relaxed crystal held. 14 runs were made, in cells of up to 40 atoms. The k-meshes have 12 to 24 points.", "The model leaves out anisotropy, which can hold a collinear order against a small gain.", "The Curie–Weiss temperature is much rougher than an ordering temperature, and can have the wrong sign where couplings compete.", "A coupling's neighbours are the number of such pairs that an atom of its first site has, on average.", "With the same couplings, quantum spins S would have mean-field and Curie–Weiss temperatures (S + 1)/S times as large as these classical ones.", "With a U the couplings and magnons may still be too strong. Classical spins order too low, which can hide that in the temperature.", "The remaining notes are on the crystal's structure and ground state.", "In our tests on five chlorides and bromides, the gap in r²SCAN with a U was up to 1.5 eV too narrow. We have tested no fluoride, whose gap may be several eV too narrow.", "r²SCAN+U can choose the wrong magnetic order, or give one to a crystal that really has none."], "caution": "Some of these results are doubtful; see the notes after them.", "structure": {"cell": {"a": 7.348, "b": 9.185, "c": 5.898}, "sites": [["Cs", "2a", 0, 0, 0], ["In", "4g", 0.4386, 0.2375, 0], ["Cr", "2c", 0, 0.5, 0], ["F", "4g", 0.1218, 0.3141, 0], ["F", "8h", 0.1602, 0.5676, 0.2367]], "relaxed_in": "r²SCAN+U (U = 1 eV on Cr)", "starting_structure": "a calculated one from the Alexandria database"}, "values": {"curie_temperature_K": null, "mean_field_temperature_K": null, "curie_weiss_temperature_K": -0.057, "model_keeps_the_order": false, "magnon_bandwidth_meV": null, "mean_spins_with_what_they_induce_μB": {"Cr": 3.0}, "chief_couplings": [{"pair": "Cr–Cr", "distance_Å": 5.9, "neighbours": 2, "J_meV": -0.04}, {"pair": "Cr–Cr", "distance_Å": 6.58, "neighbours": 8, "J_meV": 0.01}]}, "ground_state": {"method": "r²SCAN+U", "program": "dft", "energy_above_hull_meV_per_atom": 56, "magnetic_order": "ferromagnetic", "kind_of_order_is_decided_in_this_method": false}, "notes_on_the_results": {"notes": ["They are fitted to E = −Σ J e·e over pairs of unit vectors, so a positive J favours parallel spins. There are 4 couplings, out to 9.2 Å, which take in those of longer bonds. Of the couplings, 2 are too small to tell from none, and taken as none. The fit misses the energies by 0.00 meV per spin, where those energies span 0.10 meV per spin.", "All of one atom's couplings add up to: Cr −0.01 meV.", "Cooled in UppASD, the model ends in a spiral with a period of about 13 Å, 0.05 meV per spin below this order. In that state the Cr–Cr pairs at 5.90 Å that are parallel in this order have a mean cosine of −0.92, and the Cr–Cr pairs at 6.58 Å that are parallel in this order have a mean cosine of +0.20.", "In a classical Monte Carlo (UppASD) the cooled state orders at 0.09 K, against 0.30 K in mean field. Since that state isn't the collinear order that was calculated, neither of its temperatures is given as a value.", "The remaining notes are on the crystal's structure and ground state.", "The crystal's relaxation began in space group P2_1/c with 20 atoms in the primitive cell, and ended within 0.03 Å of the higher symmetry of space group Pnnm.", "The magnetic order is undecided, since the lowest states are too close to rank with confidence.", "The gap depends on the order: in r²SCAN+U and on the same k-points, another state, with opposed spins and no net moment, has a gap that is 0.19 eV wider."]}, "run_times": {"this_property": ["r²SCAN+U single point, 13 runs (spin-polarised): from 9 s (40 atoms, 18 k-points) to 26 s (40 atoms, 16 k-points) on 16 vCPUs, summing to 3.6 min.", "r²SCAN+U single point (20 atoms, 24 k-points, spin-polarised): 36 s on 4 vCPUs (Intel Xeon).", "UppASD, classical Heisenberg Monte Carlo temperature scan with the model's ground state (2 spins and 10 couplings per cell, supercells of some thousands of spins): 44 s on 16 vCPUs (AMD EPYC).", "Together these used 72 vCPU-minutes."]}}